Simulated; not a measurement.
{"formula": "K2Pb2TeS2", "space_group": "C2/m", "property": "refractive index and optical absorption", "method": {"name": "r²SCAN with spin–orbit coupling, by independent particles, with the shift that would give HSE06's gap without the coupling, and without excitons, local fields or phonons", "program": "dft", "known_error": "In our tests it missed 15 measured gaps of compounds of Tl, Pb or Bi by 0.4 eV on average, mostly too low, and eight refractive indices were 4% too high."}, "notes": ["Each transition is smeared by 0.1 eV, which limits how well an onset is placed.", "The remaining notes are on the crystal's structure and ground state.", "The ground state's two gaps alone don't show whether spin–orbit coupling has inverted the bands.", "Without spin–orbit coupling, the gap in r²SCAN+rVV10 of a compound of Pb, Bi or Po can be far wider than the real one, as it is in PbTe and Bi₂Te₃.", "With spin–orbit coupling a gap in r²SCAN+rVV10 is usually too narrow, unless the bands are inverted, so it needn't be nearer the real one than the gap without."], "values": {"refractive_index_at_long_wavelengths": 2.66, "electronic_permittivity": 7.33, "refractive_index_at_589_nm": 2.8, "refractive_index_at_589_nm_by_polarisation": {"at 49° from c": 3.54, "along b": 2.34, "at 26° from a": 2.53}, "birefringence_at_long_wavelengths": 1.076, "birefringence_at_589_nm": 1.199, "abbe_number": null, "onset_of_direct_absorption_at_1_per_μm_eV": 1.22, "onset_above_band_gap_eV": 0.14, "onset_of_direct_absorption_at_10_per_μm_eV": 1.82, "direct_absorption_at_589_nm_per_μm": 31, "efficiency_of_an_ideal_solar_cell_0.5_μm_thick_by_direct_absorption_percent": 28.5}, "structure": {"cell": {"a": 14.342, "b": 4.415, "c": 8.384, "beta": 112.26}, "sites": [["K", "4i", 0.4722, 0, 0.2861], ["Pb", "4i", 0.2176, 0, 0.2878], ["Te", "2a", 0, 0, 0], ["S", "4i", 0.1462, 0, 0.5363]], "relaxed_in": "r²SCAN+rVV10", "starting_structure": "a calculated one from the Alexandria database"}, "ground_state": {"method": "r²SCAN+rVV10", "program": "dft", "energy_above_hull_meV_per_atom": 134, "magnetic_order": "none"}, "notes_on_the_results": {"notes": ["Every transition is moved up by 0.39 eV, which without the coupling would make the least direct gap 1.46 eV, as in HSE06. The coupling narrows r²SCAN's least direct gap by 0.37 eV, to 0.69 eV, which the shift makes 1.08 eV. It narrows r²SCAN's band gap by 0.37 eV, and the same change turns the 1.46 eV in HSE06 into 1.08 eV.", "Some polarisation reaches 1 per μm at 1.13 eV, and at 1.83 eV all of them do, a spread of 0.70 eV. The first polarisation lies at 48° from c and the last at 33° from c, 81° apart.", "Up to 8 eV, the mean ε₂, smoothed by 0.1 eV, has 5 peaks, of which the lowest in energy and the most prominent are 8.4 at 2.0 eV, 4.6 at 2.7 eV, 7.5 at 4.4 eV and 6.7 at 5.6 eV.", "Light of 589 nm lies above the direct gap, so the index there is the real part of a complex one, which we haven't tested and which can change fast with the wavelength. The mean index doesn't rise from 656 nm to 486, where it is 3.31 and 2.80, so it has no Abbe number.", "The mean indices, the absorption, its onsets and the efficiency are from n and k averaged over the three principal polarisations, whose permittivities are the eigenvalues of the complex tensor. The electronic permittivity is the mean of those eigenvalues in the static limit, and so needn't be the mean index squared. At 589 nm the three polarisations have indices of 2.34, 2.50 and 3.58, and coefficients 4πk/λ of 13, 3.6 and 75 per μm. The principal polarisations aren't all linear here, so their indices differ from those of linear ones, which give the birefringence. The onsets that are given for single polarisations are for linear ones, which needn't be these. Where the polarisations differ much, a real film or powder can be far from their mean, depending on its grains' size and orientation.", "Sunlight (AM1.5G) offers 44.5 mA/cm² above the band gap of 1.08 eV, of which a film 500 nm thick on a mirror, with no reflection at its front, absorbs 39.4. With only the radiative loss of a perfect absorber with that gap, a film's efficiency would be 28.5%.", "Without the coupling, by the same functional and shift, absorption would reach 1 per μm at 1.84 eV, which is 0.38 eV above its band gap of 1.46 eV; the spread between polarisations would be 0.62 eV; at 589 nm the absorption would be 7.6 per μm and the index 3.19; a film's efficiency would be 21.1%."]}, "run_times": {"this_property": ["r²SCAN single point, 2 runs (7 atoms): 8 s (45 k-points) and 15 s (200 k-points) on 4 vCPUs (Intel Xeon).", "r²SCAN single point with band energies, 2 runs (7 atoms, 45 k-points): 15 s (bands at 99 k-points) and 20 s (bands at 31 k-points) on 4 vCPUs (Intel Xeon).", "HSE06 single point with band energies (7 atoms, 72 k-points, bands at 4 k-points): 25 s on 16 vCPUs (Intel Xeon).", "r²SCAN+SOC single point with band energies (7 atoms, 45 k-points, with a search for the band edges over many further k-points): 7 s on 16 vCPUs (Intel Xeon).", "r²SCAN+SOC single point with independent-particle optics (7 atoms, 225 k-points, 1,800-point k-mesh for the optics, 160 bands): 25 min on 16 vCPUs (Intel Xeon).", "r²SCAN single point with independent-particle optics (7 atoms, 225 k-points, 1,800-point k-mesh for the optics, 80 bands): 68 s on 16 vCPUs (Intel Xeon).", "r²SCAN single point with independent-particle optics (7 atoms, 80 k-points, 80 bands, k·p interpolation between the k-points): 74 s on 4 vCPUs (Intel Xeon).", "Together these used 7.2 vCPU-hours."]}}